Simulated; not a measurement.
{"formula": "NaVSi2O6", "space_group": "C2/c", "property": "the elastic constants, and the bulk, shear and Young's moduli, in a hybrid", "method": {"name": "small strains in a hybrid, starting from the crystal as relaxed in PBE0", "program": "dft", "run_in": "PBE0", "as_run": ["The DFT code strained the relaxed crystal in PBE0. Its stresses aren't corrected for its coarse k-mesh, since we make no such correction for a magnetic insulator."], "in_general": "The crystal is strained slightly along each independent direction, in the hybrid that relaxed it and its own magnetic order. Each cell's atoms are relaxed on a coarse k-mesh, and r²SCAN's change of stress on a fine one corrects for that, except in a magnetic or correlated insulator, or where a strain nearly closes r²SCAN's gap. The moduli are Hill's means at 0 K. The DFT code relaxes the crystal and each strained cell's atoms, and gives the stresses. Our own scripts combine them and fit the constants."}, "notes": ["The DFT code strained the relaxed crystal in PBE0. Its stresses aren't corrected for its coarse k-mesh, since we make no such correction for a magnetic insulator."], "structure": {"cell": {"a": 9.665, "b": 8.721, "c": 5.312, "beta": 106.92}, "sites": [["Na", "4e", 0, 0.2002, 0.25], ["V", "4e", 0, 0.5944, 0.25], ["Si", "8f", 0.2086, 0.0907, 0.7592], ["O", "8f", 0.1158, 0.4198, 0.1463], ["O", "8f", 0.1373, 0.2568, 0.6945], ["O", "8f", 0.1486, 0.0077, 0.9839]], "relaxed_in": "PBE0", "starting_structure": "a measured one from the Crystallography Open Database"}, "values": {"bulk_modulus_in_GPa": 121, "shear_modulus_in_GPa": 71, "Young's_modulus_in_GPa": 177}, "notes_on_the_results": {"notes": ["Elastic constants in GPa (atoms relaxed under strains of about 1%, x along a and y in the plane of a and b): C₁₁ = 223, C₁₂ = 89.2, C₁₃ = 55.1, C₂₂ = 182, C₂₃ = 70.4, C₃₃ = 287, C₄₄ = 64.1, C₅₅ = 52.0, C₆₆ = 94.5, C₁₅ = 15.3, C₂₅ = 19.3, C₃₅ = 10.5, C₄₆ = −5.2.", "A polycrystal, by Hill's mean: bulk modulus 121 GPa, shear modulus 70.5 GPa, Young's modulus 177 GPa, Poisson's ratio 0.26."]}, "run_times": {"this_calculation": ["PBE0 relaxation in a fixed cell for the elastic constants, 9 runs (20 atoms, 30 k-points, spin-polarised): from 1.8 min (6 steps) to 4.8 min (10 steps) on 16 vCPUs, summing to 24 min."]}}